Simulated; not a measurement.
{"formula": "AgCuCdGeSe4", "space_group": "I-4", "property": "point defect", "of": {"defect": "Sr on Ag's site"}, "method": {"name": "HSE06 supercell at one k-point, with the atoms held where r²SCAN+rVV10 left them after a search in PBEsol, and corrected for its size", "program": "VASP 6.6.1, with our DFT code for the band gap and the permittivities, and pydefect 0.10.1 for the correction", "known_error": "Twenty donors' levels were 0.13 eV from measured ones on average, but the eight deeper than 0.1 eV were 0.3 off and the worst 1.2."}, "notes": ["Charges from +1 to −1 were calculated, in a supercell of 48 atoms whose images lie 10.9 Å apart. There, at one mean-value k-point, away from Γ, VASP relaxed eleven defect structures with PBEsol, and then, with r²SCAN+rVV10, the best at each charge that the defect held. A relaxation stops, often at its first step in the second functional, once it is predicted to gain under 4 meV more in the first or 8 meV in the second, and that gain is counted. One that runs out of steps may have up to 50 meV left. The size correction (after Kumagai and Oba) uses a static permittivity of 11.8 to 12.9 by axis, from our DFT code's perturbation theory with r²SCAN. That functional gives this crystal a direct gap of only 0.16 eV, so the permittivity is a rough one, from a coarse k-mesh that avoids the points of high symmetry.", "A shallow level's depth isn't the hybrid's own, since the model takes its mass and permittivity from the study in r²SCAN.", "The remaining notes are on the crystal's structure and ground state.", "r²SCAN+rVV10 puts Cu's and Ag's filled d levels too high, so such a compound's gap is typically 0.6 to 1.1 eV too narrow, and can close."], "caution": "Some of these results are doubtful; see the notes after them.", "structure": {"cell": {"a": 5.863, "c": 11.303}, "sites": [["Ag", "2a", 0, 0, 0], ["Cu", "2b", 0, 0, 0.5], ["Cd", "2c", 0, 0.5, 0.25], ["Ge", "2d", 0, 0.5, 0.75], ["Se", "8g", 0.2134, 0.2544, 0.6222]], "relaxed_in": "r²SCAN+rVV10", "starting_structure": "a calculated one from the Open Quantum Materials Database"}, "values": {"host_band_gap_eV": 0.81, "stable_charges": [1, 0], "further_charges_may_be_stable": true, "transition_levels": [{"charges": "+1/0", "above_valence_band_eV": 0.81, "below_conduction_band_eV": 0.0, "kind": "shallow donor"}]}, "ground_state": {"method": "r²SCAN+rVV10", "program": "our DFT code", "energy_above_hull_meV_per_atom": 13, "magnetic_order": "none"}, "notes_on_the_results": {"notes": ["VASP then ran HSE06 on two of the defect's structures and on the perfect cell, with the atoms held. Those are the states that were stable in r²SCAN or might become so, and the hybrid hasn't tested any other charge. The valence-band top is the perfect cell's highest level, moved by r²SCAN's step from its k-point to the true top, and the gap of 0.8 eV is HSE06's by our DFT code.", "As the Fermi level rises through the gap, the defect's charge goes from +1 to 0. (+1/0) is shallow: no deeper state of its electron was found, and a hydrogen-like model with a calculated band mass of 0.081 free-electron masses binds it by under 0.01 eV. No negative state was found to be stable in the gap.", "Counting from the valence-band top, the study from r²SCAN+rVV10's energies, in the same gap, has (+1/0) shallow, under 0.01 eV from the conduction-band bottom by a hydrogen-like model.", "At a charge of +1, it has 4 Se at 2.92 Å, where Ag had 4 Se at 2.61 Å.", "At a charge of −1 at least one starting structure didn't settle, or rearranged the whole cell, and is left out. At a charge of −1 the extra electrons spread widely from each of the search's usual starting structures that settled in PBEsol, whose conduction band lies too low. So four distorted starting structures were relaxed again at a k-point where that band lies 0.27 eV higher. The lowest structure that kept those electrons localised is the best at that charge back at the usual k-point, but its distortion reaches too far for this cell. A DX centre isn't ruled out.", "With so narrow a gap in r²SCAN the bands are far from parabolic, so the band mass is rough, and so is a shallow level's depth. Only the nearest neighbours are listed, so longer bonds may be left out."]}, "run_times": {"this_property": ["Our DFT code, r²SCAN single point, 2 runs (8 atoms): 11 s (4×4×4 k-mesh) and 22 s (200 k-points) on 4 vCPUs (AMD EPYC).", "Our DFT code, r²SCAN single point with band energies, 3 runs (8 atoms): from 16 s (128 k-points, bands at 3 k-points) to 35 s (128 k-points, bands at 97 k-points) on 4 vCPUs (AMD EPYC), summing to 67 s.", "Our DFT code, HSE06 single point with band energies, 2 runs (8 atoms, 75 k-points): 71 s (bands at 3 k-points) and 2.5 min (bands at 1 k-point) on 16 vCPUs.", "Our DFT code, HSE06 single point (8 atoms, 75 k-points): 42 s on 16 vCPUs (AMD EPYC).", "Our DFT code, r²SCAN DFPT permittivity and Born charges with their ground state (8 atoms, 4×4×4 k-mesh): 3.6 min on 16 vCPUs (AMD EPYC).", "Our DFT code, r²SCAN DFPT Γ-point phonons with their ground state (8 atoms, 4×4×4 k-mesh): 11 min on 16 vCPUs (AMD EPYC).", "pydefect, finite-size charge corrections, 12 runs: 2 to 3 s each on 4 vCPUs, summing to 34 s.", "Its runs, timed or not, include those on the perfect crystal, and the semilocal search for the defect's structures."]}}